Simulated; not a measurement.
{"formula": "C16H15N5O", "space_group": "P-1", "property": "effective masses", "method": {"name": "r²SCAN+rVV10 without spin–orbit coupling or phonons, as the bare bands' conductivity masses, averaged over each edge's carriers at 300 K", "program": "The DFT code and BoltzTraP2 26.3.1"}, "notes": ["A carrier's mass is the harmonic mean over directions.", "The distance to the next band is the least at one k-point, among the states within 0.1 eV of the edge.", "A density-of-states mass gives the effective density of states at 300 K, and can lie under the conductivity mass where a band isn't parabolic.", "Values are capped at 50 mₑ. A heavier mass is only rough, and the interpolation's noise can make it far too light.", "Coordinates of k are in the reciprocal axes of the conventional cell.", "The remaining notes are on the crystal's structure and ground state.", "In a crystal of molecules, the gap in r²SCAN+rVV10 was typically 35 to 45% narrower than by G₀W₀ in our tests."], "caution": "Some of these results are doubtful; see the notes after them.", "values": {"electron_mass_mₑ": 19, "electron_masses_by_direction_mₑ": {"at 3° from b": 7.7, "at 2° from a": 37, "normal to the ab plane": "over 50"}, "electron_density_of_states_mass_mₑ": 10, "effective_density_of_conduction_states_at_300_K_per_cm3": 8e+20, "conduction_bottom_at": "zone-boundary point k = (0, 0, 0.5)", "distance_to_the_next_conduction_band_eV": 0.04, "hole_mass_mₑ": "over 50", "hole_masses_by_direction_mₑ": {"at 16° from [110]": "over 50", "at 4° from [1−10]": "over 50", "at 5° from the normal to the ab plane": "over 50"}, "hole_density_of_states_mass_mₑ": 18, "effective_density_of_valence_states_at_300_K_per_cm3": 1.9e+21, "valence_top_at": "near k = (0.27, 0.27, −0.44)", "distance_to_the_next_valence_band_eV": 0.02}, "structure": {"cell": {"a": 6.159, "b": 8.26, "c": 13.334, "alpha": 92.34, "beta": 95.28, "gamma": 94.47}, "sites": [["C", "2i", 0.0452, 0.1227, 0.1319], ["C", "2i", 0.1252, 0.3048, 0.0068], ["C", "2i", 0.0948, 0.7175, 0.0349], ["C", "2i", 0.1637, 0.3286, 0.4647], ["C", "2i", 0.2006, 0.2254, 0.0907], ["C", "2i", 0.1745, 0.8999, 0.9083], ["C", "2i", 0.2406, 0.0033, 0.2825], ["C", "2i", 0.2369, 0.6008, 0.7313], ["C", "2i", 0.253, 0.0554, 0.4676], ["C", "2i", 0.2538, 0.2053, 0.536], ["C", "2i", 0.2478, 0.8199, 0.994], ["C", "2i", 0.2779, 0.4487, 0.7655], ["C", "2i", 0.3622, 0.5211, 0.292], ["C", "2i", 0.4038, 0.3672, 0.326], ["C", "2i", 0.3944, 0.6934, 0.6851], ["C", "2i", 0.4789, 0.3877, 0.7533], ["H", "2i", -0.0144, 0.3217, 0.4611], ["H", "2i", 0.0796, 0.6482, 0.7383], ["H", "2i", 0.1449, 0.6507, 0.1003], ["H", "2i", 0.1542, 0.3755, 0.7998], ["H", "2i", 0.1578, 0.1816, 0.599], ["H", "2i", 0.2383, 0.3871, 0.972], ["H", "2i", 0.2266, 0.8795, 0.3082], ["H", "2i", 0.2315, 0.4533, 0.4826], ["H", "2i", 0.2039, 0.5664, 0.3009], ["H", "2i", 0.3695, 0.243, 0.1225], ["H", "2i", 0.3856, 0.0217, 0.2414], ["H", "2i", 0.3587, 0.8098, 0.6558], ["H", "2i", 0.4238, 0.2387, 0.5654], ["H", "2i", 0.4158, 0.8391, 0.0272], ["H", "2i", 0.5086, 0.2679, 0.7793], ["O", "2i", 0.251, 0.9129, 0.4893], ["N", "2i", 0.0536, 0.0277, 0.2129], ["N", "2i", 0.1464, 0.0468, 0.7773], ["N", "2i", 0.228, 0.2751, 0.3641], ["N", "2i", 0.2556, 0.1079, 0.3721], ["N", "2i", 0.2837, 0.0051, 0.8492]], "relaxed_in": "r²SCAN+rVV10", "starting_structure": "a measured one from the Crystallography Open Database"}, "ground_state": {"method": "r²SCAN+rVV10", "program": "dft", "energy_above_hull_meV_per_atom": 256, "magnetic_order": "none"}, "notes_on_the_results": {"notes": ["Electrons, whose edge lies at the zone-boundary point k = (0, 0, 0.5): 7.66 mₑ at 3° from b, 37.4 at 2° from a and 240 normal to the ab plane, with a harmonic mean of 18.6. Their density-of-states mass, with all bands and valleys, is 10.1 mₑ. At the edge's own wavevector, the next band lies 0.24 eV higher. Among the states within 0.1 eV of the edge, that vertical distance falls to about 0.04 eV.", "Holes, whose edge lies at a point near k = (0.27, 0.27, −0.44): 50 mₑ at 16° from [110], 160 at 4° from [1−10] and 560 at 5° from the normal to the ab plane, with a harmonic mean of 110. Their density-of-states mass, with all bands and valleys, is 17.6 mₑ. At the edge's own wavevector, the next band lies 0.09 eV lower. Among the states within 0.1 eV of the edge, that vertical distance falls to about 0.02 eV.", "HSE06 puts the conduction bottom at Γ, so the electrons' masses may differ from these.", "HSE06 puts the valence top at zone-boundary point k = (0, 0.5, −0.5), so the holes' masses may differ from these."], "on_the_method": {"known_error": "We have no test on crystals of molecules or on bands as narrow as its electrons' and holes', whose masses depend strongly on the functional, and whose real carriers often hop as small polarons."}}, "run_times": {"this_property": ["r²SCAN+rVV10 single point with band energies, 5 runs (74 atoms, 16 k-points): from 12 s (bands at 50 k-points) to 4.6 min (bands at 320 k-points) on 16 vCPUs, summing to 8.3 min.", "BoltzTraP2, band interpolation and Boltzmann transport (74 atoms, 4 bands, 140 irreducible k-points): 2 s on 4 vCPUs (Intel Xeon).", "Together these used 2.2 vCPU-hours."]}}